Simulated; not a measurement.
{"formula": "Bi2AsS2", "space_group": "C2/m", "property": "point defect", "of": {"defect": "Br on S's site", "site": ["S", "4i", 0.4737, 0, 0.7634]}, "method": {"name": "HSE06 supercell at one k-point, with the atoms held where r²SCAN+rVV10 left them after a search in PBEsol, and corrected for its size", "program": "VASP 6.6.1, with our DFT code for the band gap and the permittivities, and pydefect 0.10.1 for the correction", "known_error": "Twenty donors' levels were 0.13 eV from measured ones on average, but the eight deeper than 0.1 eV were 0.3 off and the worst 1.2."}, "notes": ["Only the nearest neighbours are listed, so longer bonds may be left out.", "A shallow level's depth isn't the hybrid's own, since the model takes its mass and permittivity from the study in r²SCAN.", "The remaining notes are on the crystal's structure and ground state.", "Without spin–orbit coupling, the gap in r²SCAN+rVV10 of a compound of Pb, Bi or Po can be far wider than the real one, as it is in PbTe and Bi₂Te₃.", "With spin–orbit coupling a gap in r²SCAN+rVV10 is usually too narrow, so it needn't be nearer the real one than the gap without."], "caution": "Some of these results are doubtful; see the notes after them.", "structure": {"cell": {"a": 10.841, "b": 4.057, "c": 12.699, "beta": 112.94}, "sites": [["Bi", "4i", 0.087, 0, 0.3975], ["Bi", "4i", 0.2736, 0, 0.8331], ["As", "4i", 0.1152, 0, 0.0088], ["S", "4i", 0.3317, 0, 0.4211], ["S", "4i", 0.4737, 0, 0.7634]], "relaxed_in": "r²SCAN+rVV10", "starting_structure": "a calculated one, made by putting other elements into a structure from the Materials Project or the Crystallography Open Database and relaxing it with the learned potential PET-OMat"}, "values": {"host_band_gap_eV": 0.68, "stable_charges": [1, 0], "transition_levels": [{"charges": "+1/0", "above_valence_band_eV": 0.68, "below_conduction_band_eV": 0.0, "kind": "shallow donor"}]}, "ground_state": {"method": "r²SCAN+rVV10", "program": "our DFT code", "energy_above_hull_meV_per_atom": 15, "magnetic_order": "none"}, "notes_on_the_results": {"notes": ["Charges from +1 to −1 were calculated, in a supercell of 50 atoms whose images lie 10.8 Å apart. There, at one mean-value k-point, away from Γ, VASP relaxed twelve defect structures with PBEsol, and then, with r²SCAN+rVV10, the best at each charge that the defect held. A relaxation stops, often at its first step in the second functional, once it is predicted to gain under 4 meV more in the first or 8 meV in the second, and that gain is counted. One that runs out of steps may have up to 50 meV left. The size correction (after Kumagai and Oba) uses a static permittivity of 17 to 65 by axis, from our DFT code's perturbation theory with r²SCAN. That functional gives this crystal a direct gap of only 0.53 eV, so the permittivity is a rough one, from a coarse k-mesh that avoids the points of high symmetry. Of two sites it is on the one that is lowest at a charge of +1, by 0.13 eV in PBEsol. Its other charges were started only there, and on another site its levels may differ.", "VASP then ran HSE06 on two of the defect's structures and on the perfect cell, with the atoms held. Those are the states that were stable in r²SCAN or might become so, and the hybrid hasn't tested any other charge. The valence-band top is the perfect cell's highest level, moved by r²SCAN's step from its k-point to the true top, and the gap of 0.7 eV is HSE06's by our DFT code. Spin–orbit coupling is left out, and may narrow that gap by up to about 1 eV.", "As the Fermi level rises through the gap, the defect's charge goes from +1 to 0. (+1/0) is shallow: no deeper state of its electron was found, and a hydrogen-like model with a calculated band mass of 0.28 free-electron masses binds it by under 0.01 eV. No negative state was found to be stable in the gap.", "Counting from the valence-band top, the study from r²SCAN+rVV10's energies, in the same gap, has (+1/0) shallow, under 0.01 eV from the conduction-band bottom by a hydrogen-like model.", "At a charge of +1, it has 5 Bi at 3.02 to 3.66 Å and 2 As at 3.47 Å, where S had 5 Bi at 2.64 to 3.64 Å and 2 As at 3.53 Å.", "In HSE06 some of the charge is in a band at a charge of 0, so that state is left out.", "At a charge of −1 the extra electrons spread widely from each of the search's usual starting structures that settled in PBEsol, whose conduction band lies too low. So four distorted starting structures were relaxed again at a k-point where that band lies 0.60 eV higher. The lowest structure that kept those electrons localised was relaxed in r²SCAN+rVV10 at the usual k-point, and kept them there too.", "These further numbers aren't settled. A state at a charge of 0 isn't counted, since some of the charge is in a band. If it is counted, then by HSE06's own states, at +1 and 0, (+1/0) lies 0.35 eV inside the conduction band. The energy of so spread an electron depends on the cell. At its one k-point, the perfect crystal's lowest empty level lies 0.57 eV above the conduction-band bottom, and the electron gains up to 0.10 eV by exchange with itself."]}, "run_times": {"this_property": ["Our DFT code, r²SCAN single point, 2 runs (10 atoms): 8 s (36 k-points) and 12 s (180 k-points) on 4 vCPUs (Intel Xeon).", "Our DFT code, r²SCAN single point with band energies, 3 runs (10 atoms): from 14 s (100 k-points, bands at 4 k-points) to 22 s (108 k-points, bands at 39 k-points) on 4 vCPUs, summing to 58 s.", "Our DFT code, HSE06 single point with band energies (10 atoms, 100 k-points, bands at 5 k-points): 4.3 min on 16 vCPUs (AMD EPYC).", "Our DFT code, r²SCAN DFPT permittivity and Born charges with their ground state (10 atoms, 40 k-points): 2.0 min on 16 vCPUs (AMD EPYC).", "Our DFT code, r²SCAN DFPT Γ-point phonons with their ground state (10 atoms, 40 k-points): 7.0 min on 16 vCPUs (AMD EPYC).", "pydefect, finite-size charge corrections, 13 runs: 2 to 4 s each on 4 vCPUs, summing to 28 s.", "Its runs, timed or not, include those on the perfect crystal, and the semilocal search for the defect's structures."]}}